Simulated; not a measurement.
{"formula": "Ba2InAl", "space_group": "Amm2", "property": "electric field gradients and quadrupole couplings", "method": {"name": "r²SCAN", "program": "dft", "known_error": "In our tests on 74 crystals, 83 quadrupole couplings of various elements lay typically 10% from the measured ones, and within 25% four times in five, though small ones can be far off."}, "notes": ["The gradients are for atoms at rest. Vzz is the tensor's principal value of largest size. A coupling is the size of eQVzz/h, for the isotope's tabulated quadrupole moment Q (Stone, IAEA, INDC(NDS)-0833, 2021). A site's number counts its element's sites in the structure's order.", "Spin–orbit coupling is left out, which can move the gradients at and beside In. In our tests it moved some heavy elements' by next to nothing, and Bi's in Bi₂Se₃ by over half."], "caution": "Some of these results are doubtful; see the notes after them.", "values": {"sites": {"Ba1": {"Vzz_1e21_V_per_m2": 1.6, "asymmetry": 0.21, "isotope": "137Ba", "quadrupole_coupling_size_MHz": 9.16, "highest_NQR_line_MHz": 4.61}, "Ba2": {"Vzz_1e21_V_per_m2": 13.8, "asymmetry": 0.21, "isotope": "137Ba", "quadrupole_coupling_size_MHz": 78.7, "highest_NQR_line_MHz": 39.6}, "Ba3": {"Vzz_1e21_V_per_m2": 13.3, "asymmetry": 0.2, "isotope": "137Ba", "quadrupole_coupling_size_MHz": 75.6, "highest_NQR_line_MHz": 38.1}, "Ba4": {"Vzz_1e21_V_per_m2": -2.96, "asymmetry": 0.92, "isotope": "137Ba", "quadrupole_coupling_size_MHz": 16.9, "highest_NQR_line_MHz": 9.55}, "In": {"Vzz_1e21_V_per_m2": -5.15, "asymmetry": 0.14, "isotope": "115In", "quadrupole_coupling_size_MHz": 96.2, "highest_NQR_line_MHz": 16.0}, "Al": {"Vzz_1e21_V_per_m2": -1.79, "asymmetry": 0.05, "Vzz_axis": "along a (towards a neighbouring Al)", "isotope": "27Al", "quadrupole_coupling_size_MHz": 6.34, "highest_NQR_line_MHz": 1.9}}}, "structure": {"cell": {"a": 8.049, "b": 5.38, "c": 14.383}, "sites": [["Ba", "2a", 0, 0, 0], ["Ba", "2a", 0, 0, 0.2907], ["Ba", "2b", 0.5, 0, 0.1423], ["Ba", "2b", 0.5, 0, 0.4339], ["In", "4c", 0.3188, 0, 0.8004], ["Al", "4c", 0.164, 0, 0.6305]], "relaxed_in": "r²SCAN", "starting_structure": "a calculated one from the Alexandria database"}, "ground_state": {"method": "r²SCAN", "program": "dft", "energy_above_hull_meV_per_atom": 94, "magnetic_order": "none"}, "notes_on_the_results": {"notes": ["Among the atoms of Al, Vzz lies along 2 different directions.", "By Löwdin's projections, Al's p orbital along the axis of Vzz holds 0.79 electrons, and the two across it 0.75 each on average. These counts move charge from anions to cations, so they compare only between sites with like neighbours, and to about 0.03 electron. In our tests an imbalance of under 0.2 electron followed the gradient poorly.", "At Ba1, Ba2, Ba3, Ba4 and In, a coarser mesh of k-points may change the gradient by up to a quarter, or by 0.04 × 10²¹ V/m² where it is small.", "Where the asymmetry is near 1, Vzz's sign and axis say little."]}, "run_times": {"this_property": ["r²SCAN single point with electric field gradients, 2 runs (8 atoms): 18 s (600 k-points) and 44 s (1,344 k-points) on 16 vCPUs (Intel Xeon).", "r²SCAN single point (8 atoms, 300 k-points): 66 s on 4 vCPUs (Intel Xeon).", "Together these used 21 vCPU-minutes."]}}